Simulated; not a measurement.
{"formula": "Ba2Ni(PO4)2", "space_group": "P2_1/c", "property": "surface energy and band edges", "of": {"face": "(0 0 1)", "termination": "BaO, with P at 1.00 Å beneath it as cut"}, "method": {"name": "r²SCAN+U (U = 2.4 eV on Ni) on a slab", "program": "dft"}, "notes": ["The cut breaks 12.8 Ba–O (2.71 to 2.99 Å) and 4.3 P–O (1.52 Å) bonds per nm², for the two new faces together.", "With a U, the d or f electrons at a face may have several states, and no other was sought.", "The slab is bare and stoichiometric. A learned potential (PET-OMat) chose its cut and starting positions, from which r²SCAN+U relaxed it, with its middle held.", "The remaining notes are on the crystal's structure and ground state.", "In our tests on oxides of divalent Mn or Ni, the gap in r²SCAN with a U was mostly too narrow, by up to 1.8 eV.", "r²SCAN+U can choose the wrong magnetic order, or give one to a crystal that really has none."], "caution": "Some of these results are doubtful; see the notes after them.", "values": {"surface_energy_J_per_m2": null, "ionisation_energy_eV": null, "electron_affinity_eV": null}, "structure": {"cell": {"a": 5.325, "b": 8.826, "c": 16.908, "beta": 107.63}, "sites": [["Ba", "4e", 0.029, 0.1536, 0.2699], ["Ba", "4e", 0.1786, 0.7044, 0.981], ["Ni", "4e", 0.4081, 0.0105, 0.1335], ["P", "4e", 0.1902, 0.0851, 0.9214], ["P", "4e", 0.4185, 0.113, 0.6665], ["O", "4e", 0.0946, 0.6349, 0.6265], ["O", "4e", 0.2269, 0.0848, 0.0141], ["O", "4e", 0.2433, 0.0291, 0.5892], ["O", "4e", 0.2407, 0.5711, 0.3873], ["O", "4e", 0.2921, 0.6141, 0.8335], ["O", "4e", 0.3095, 0.2233, 0.1666], ["O", "4e", 0.3874, 0.1939, 0.8999], ["O", "4e", 0.3918, 0.0315, 0.7447]], "relaxed_in": "r²SCAN+U (U = 2.4 eV on Ni)", "starting_structure": "a measured one from the Crystallography Open Database", "slab": {"atoms": 208, "thickness_A": 32.2, "surface_cell": {"a": 8.83, "b": 10.65, "gamma": 90.0}}}, "ground_state": {"method": "r²SCAN+U", "program": "dft", "energy_above_hull_meV_per_atom": 19, "magnetic_order": "antiferromagnetic"}, "notes_on_the_results": {"notes": ["More than 3.5 Å below the face, neighbouring atoms move 0.5 Å against each other as the slab relaxes, so it may no longer be a piece of this crystal. So its figures are unreliable, and none is given as a value."], "on_the_method": {"known_error": "None applies, since it gives no value."}}, "run_times": {"this_property": ["The learned potential PET-OMat, first guess at the structure, which DFT may not use (104 atoms): 16 s on 4 vCPUs (AMD EPYC).", "The learned potential PET-OMat, screening and relaxations of candidate slabs, 2 runs: 14 s (at most 96 atoms) and 6.8 min (at most 200 atoms, 1 face) on 16 vCPUs (AMD EPYC).", "r²SCAN+U relaxation in a fixed cell, 4 runs (4 k-points, spin-polarised, cell with vacuum): from 2.0 min (104 atoms, 7 steps) to 12 min (208 atoms, 11 steps) on 16 vCPUs (AMD EPYC), summing to 23 min.", "r²SCAN+U single point, 5 runs (spin-polarised): from 52 s (104 atoms, 12 k-points) to 7.5 min (208 atoms, 6 k-points, cell with vacuum) on 16 vCPUs, summing to 15 min.", "r²SCAN+U single point with band energies, 4 runs (spin-polarised): from 32 s (104 atoms, 4 k-points, bands at 1 k-point) to 19 min (208 atoms, 6 k-points, bands at 17 k-points, cell with vacuum) on 16 vCPUs, summing to 39 min.", "HSE06 single point with band energies (104 atoms, 4 k-points, bands at 3 k-points, spin-polarised): 5.0 min on 32 vCPUs (AMD EPYC).", "Together these used 25 vCPU-hours.", "These runs were for 2 cuts of its faces together."]}}